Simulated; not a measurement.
{"what": "Modifying a surface, as before an etch: Se replaced by S, on a monolayer of MoSe₂", "coverage": "1 exchange in the cell, which is 0.7 per nm², or 1/16 for each (1×1) cell of the unreconstructed face", "series": "The coverage changes, through 1, 4, 8, 12 and 16 in the cell.", "method": "Plane-wave PAW DFT in our DFT code, with a smooth cutoff centred on 570 eV, a Γ-centred 3×3 mesh, a dipole correction, and Gaussian smearing of 0.02 eV, extrapolated to zero. Slabs and gases were relaxed in r²SCAN+rVV10. RPBE, rev-vdW-DF2 and HSE06 are single points on the r²SCAN+rVV10 structures and lattice, and of those only rev-vdW-DF2 has dispersion. The cell keeps the untreated lattice, so a modified layer can be strained. Energies have no zero-point, thermal or spin–orbit terms, and none is a barrier. Each slab's energy had a search for lower electronic states, spin-polarised ones included (a lighter one in HSE06). Each gas is the lowest of a few shapes, in each functional's own lowest spin, which needn't be the measured ground state.", "starting_surface": "Mo₁₆Se₃₂, over 151.4 Å². The sheet has the bulk crystal's lattice, and its lowest plane of atoms is held.", "search": "Basin hopping with short anneals, on the learned potential PET-MAD-S (1.6), which has no spin, tried 4,790 structures, with the added atoms on the surface, in its bonds and beneath it. The lowest structures on like materials were also tried here, first on a learned potential. The surface's own atoms could move, but none was added or lost beyond the exchange, which fixes only the net composition. A structure didn't count if a molecule had come off, if two like added atoms had bonded, if one lay among the held atoms, or if it stood over 6 Å above the starting top. DFT calculated 1 of them and relaxed 1, with PET-MAD-S choosing the optimiser's steps. The lowest in this cell needn't be the real surface's form, nor one that it can reach.", "known_errors": "This surface's values haven't been checked against measurements. On elemental metals, r²SCAN+rVV10 overbound 14 measured adatoms by a mean 12% of their bonds (0.41 eV), and RPBE erred by 5%. Against nine measured enthalpies of reactions among main-group gases, the bare electronic energies were off by a mean 2% (0.16 eV) in r²SCAN+rVV10, 8% in RPBE, 5% in rev-vdW-DF2 and 2% in HSE06. Against four of tungsten's fluorides, which also lack spin–orbit coupling, r²SCAN+rVV10 overbound by a mean 7% (0.9 eV). Removal energies haven't been checked against measurements, and aren't etch rates. They can jump by several eV between coverages, with how well the hole heals. Of about 1,600 whose remaining atoms another calculation also reached, a fifth were over 10% lower with the rest in its lowest known form. RPBE's removal energies can be far below the others'. In one test each on Si, TiN and HfO₂, relaxing the slabs in RPBE at its own volume raised them by 1, 5 and 19% (up to 0.65 eV), which closed under a fifth of that difference. A second search, twice as hard and from another seed, ended over 0.05 eV a cell above or below the first in 3 of 78 plain overlayers, and in 33 of 76 rebuilt layers. Those 33 differed by a median 3% of the mean reaction energy (0.04 eV), and four by over 10%. On the same structures and one k-point, VASP differed from our DFT code by a mean 0.7% in both 173 reaction energies (0.01 eV) and 100 removal energies (0.03 eV).", "lowest_structure_in_r²SCAN+rVV10": "The added atoms lie on the surface, and break none of its back bonds.", "reaction_energies_eV (negative is downhill)": [{"reaction": "Se(surface) + H₂S(g) → S(surface) + H₂Se(g)", "mean_from_the_starting_surface": {"r²SCAN+rVV10": 0.15, "RPBE": 0.08, "rev-vdW-DF2": 0.1, "HSE06": 0.18}, "methods_on_its_sign": "they agree"}, {"reaction": "Se(surface) + 1/2 S₂(g) → S(surface) + 1/2 Se₂(g)", "mean_from_the_starting_surface": {"r²SCAN+rVV10": -0.24, "RPBE": -0.35, "rev-vdW-DF2": -0.3, "HSE06": -0.24}, "methods_on_its_sign": "they agree"}], "taking_off_an_atom": {"about": "The energy to take one atom of the surface into the gas, alone or with ligands from within 5 Å. PET-MAD-S ranked up to 12 unlike atoms that have enough within that reach, mostly with only their own and the nearest others, and DFT relaxed what the easiest of those left behind. That had no further search, so each value is an upper bound on its reaction's energy in this cell. A lone atom was taken from a modified site. Bonds and moves are net changes, since a like atom can drop into the hole. Only these products were tried.", "from_the_starting_surface": [{"leaves_as": "Se(g)", "its_unpaired_electrons_in_r²SCAN+rVV10": 2, "energy_eV": {"r²SCAN+rVV10": 5.69, "RPBE": 4.64, "rev-vdW-DF2": 5.6, "HSE06": 5.48}, "methods_on_the_sign": "they agree", "bonds_cut": {"Mo–Se": 3}, "atoms_tried": 1, "largest_move_of_the_rest_Å": 0.07}]}, "the_modified_layer": {"about": "All in r²SCAN+rVV10, as means over each group. For the surface's own atoms, two numbers are the values before and after the modification. Bonds are judged by distance. A back bond joins two of the starting surface's atoms, other than H and terminal groups, and counts as broken once it's 25% longer or another atom has gone into it. ICOHP (more negative for a stronger covalent bond, and not a bond energy) and the bond order ICOBI come from our DFT code's own, still provisional projection, and compare only between bonds of the same elements. Bader's charges are left out where their basins are in doubt. Löwdin's depend on the projection, and show only trends.", "added_atoms": [{"atoms": "1 S, bonded to 3 Mo", "height_over_those_Å": 1.49, "Bader_charge_e": -0.73, "Löwdin_charge_e": -0.18, "S–Mo": {"length_Å": 2.409, "ICOHP_eV": -3.45, "ICOBI": 0.65}}], "lowest_and_highest_added_atom_over_the_starting_top_Å": [-0.16, -0.16], "mean_distance_to_the_nearest_like_added_atom_Å": {"S": 13.22}, "the_surface's_atoms": [{"atoms": "3 Mo, bonded to 1 S of the added atoms", "rise_Å": 0.0, "Bader_charge_e": [1.08, 1.13], "change_of_Löwdin_charge_e": 0.02, "back_bonds_an_atom": {"before": 6.0, "kept": 5.0, "lost_in_the_exchange": 1.0}, "kept_back_bonds": {"to": "Se", "length_Å": [2.527, 2.528], "ICOHP_eV": [-3.12, -3.12], "ICOBI": [0.65, 0.65]}}], "broken_back_bonds_in_the_cell": 0}, "levels_eV": {"about": "The edges are the highest filled and lowest empty levels on the mesh, from the vacuum over the top face.", "edges": {"r²SCAN+rVV10": {"before": {"whole_slab": [-5.58, -4.02]}, "after": {"whole_slab": [-5.62, -4.06]}}, "HSE06": {"before": {"whole_slab": [-5.73, -3.82]}, "after": {"whole_slab": [-5.77, -3.87]}}}, "rise_of_the_vacuum_level_over_the_held_atoms'_potential": {"r²SCAN+rVV10": 0.04, "RPBE": 0.04, "rev-vdW-DF2": 0.04, "HSE06": 0.04}}, "other_structures": {"others_that_r²SCAN+rVV10_relaxed_to_within_0.01_to_0.2_eV_a_cell": 0}, "structure": {"about": "Relaxed in r²SCAN+rVV10, in Cartesian Å, and without its 0 deepest atoms.", "cell": [[13.222, 0.0, 0.0], [-6.611, 11.45, 0.0], [0.0, 0.0, 23.0]], "added": ["S 1.65 0.95 5.15"], "others": ["Se 8.26 6.68 5.32", "Se 6.61 3.82 5.32", "Se 9.92 3.82 5.32", "Se 6.62 9.55 5.32", "Se -3.31 9.55 5.32", "Se 4.95 0.96 5.32", "Se 3.30 3.81 5.32", "Se 11.58 0.95 5.32", "Se 8.26 0.95 5.32", "Se 4.96 6.68 5.32", "Se 0.01 3.81 5.32", "Se -1.65 6.68 5.32", "Se 3.31 9.54 5.32", "Se 0.00 9.54 5.32", "Se 1.65 6.68 5.32", "Mo 6.61 7.64 3.66", "Mo -3.31 7.64 3.66", "Mo 6.61 1.91 3.66", "Mo 9.92 1.91 3.66", "Mo 4.96 4.77 3.66", "Mo -1.65 4.77 3.66", "Mo 8.26 4.77 3.66", "Mo 3.31 7.63 3.66", "Mo 1.65 10.50 3.66", "Mo 0.00 7.63 3.66", "Mo -4.96 10.51 3.66", "Mo -1.65 10.50 3.66", "Mo 4.96 10.50 3.66", "Mo 1.65 4.77 3.66", "Mo 3.29 1.90 3.66", "Mo 0.02 1.90 3.66", "Se 8.26 0.96 2.00", "Se 8.26 6.68 2.00", "Se 6.61 3.82 2.00", "Se 4.96 6.68 2.00", "Se -3.30 9.54 2.00", "Se 9.92 3.82 2.00", "Se -1.65 6.68 2.00", "Se 3.31 3.82 2.00", "Se 6.61 9.54 2.00", "Se 4.96 0.96 2.00", "Se 3.30 9.54 2.00", "Se 0.00 9.54 2.00", "Se 11.57 0.95 2.00", "Se 1.65 6.68 2.00", "Se 0.00 3.82 2.00", "Se 1.65 0.95 2.00"]}, "run_times": ["r²SCAN+rVV10 relaxation of the starting surface in our DFT code, with other functionals' single points (48 atoms): 2,055 s on 16 vCPUs (AMD EPYC 9755).", "r²SCAN+rVV10 relaxations of a gas in our DFT code, with other functionals' single points, 5 runs (1 to 3 atoms): 191 to 1,272 s each on 8 vCPUs (AMD EPYC, AMD EPYC 9755).", "relaxations with the treatment undone, on the learned potential PET-MAD-S (1.6): 24 s on 16 vCPUs (AMD EPYC 9755).", "r²SCAN+rVV10 relaxations of the surfaces that products leave behind, in our DFT code, with other functionals' single points (47 atoms): 3,136 s on 16 vCPUs (Intel Xeon Platinum 8488C).", "HSE06 single points in our DFT code, from r²SCAN+rVV10's states, 2 runs (47 to 48 atoms): 54 to 86 s each on one H100.", "basin hopping on the learned potential PET-MAD-S (1.6), 2 runs (48 atoms): 1,516 to 1,654 s each on 16 vCPUs (AMD EPYC 9755).", "r²SCAN+rVV10 relaxations of a coverage's candidates in our DFT code, with other functionals' single points (48 atoms): 2,198 s on 16 vCPUs (AMD EPYC 9755).", "relaxations with a learned potential, and not DFT (48 atoms): 1 s on one shared H100.", "a look for atoms to remove, on the learned potential PET-MAD-S (1.6): 1 s on 16 vCPUs (AMD EPYC 9755)."]}